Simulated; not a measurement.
{"formula": "Rb2KPdO2", "space_group": "Pnnm", "property": "refractive index and optical absorption", "method": {"name": "r²SCAN+rVV10 by independent particles, moved to HSE06's gap, without excitons, local fields, phonons or spin–orbit coupling", "program": "dft", "known_error": "We have no test on magnets, and in our tests on 54 other crystals with direct gaps over 1.2 eV, it missed the refractive index measured below the gap by 3% on average."}, "notes": ["The onsets share the error of HSE06's gap. In our one test on a magnet of a 4d or 5d metal HSE06's gap was about 2 eV wider than the measured one, and in 44 magnetic insulators of 3d metals it missed by 0.7 eV on average.", "The remaining notes are on the crystal's structure and ground state.", "Without a U, the gap in r²SCAN+rVV10 of a compound with moments on an open d shell can be several times too narrow.", "r²SCAN+rVV10 can choose the wrong magnetic order, or give one to a crystal that really has none."], "caution": "Some of these results are doubtful; see the notes after them.", "structure": {"cell": {"a": 5.994, "b": 10.816, "c": 4.311}, "sites": [["Rb", "4g", 0.3793, 0.2393, 0], ["K", "2a", 0, 0, 0], ["Pd", "2c", 0, 0.5, 0], ["O", "4g", 0.2644, 0.6045, 0]], "relaxed_in": "r²SCAN+rVV10", "starting_structure": "a calculated one from the Alexandria database"}, "values": {"refractive_index_at_long_wavelengths": 1.94, "electronic_permittivity": 3.77, "refractive_index_at_589_nm": 1.87, "refractive_index_at_589_nm_by_polarisation": {"along a": 1.78, "along b": 1.99, "along c": 1.82}, "birefringence_at_long_wavelengths": 0.096, "birefringence_at_589_nm": 0.219, "abbe_number": null, "onset_of_direct_absorption_at_1_per_μm_eV": 1.9, "onset_above_band_gap_eV": 0.06, "onset_of_direct_absorption_at_10_per_μm_eV": 1.93, "direct_absorption_at_589_nm_per_μm": 0, "efficiency_of_an_ideal_solar_cell_0.5_μm_thick_by_direct_absorption_percent": 10.2}, "ground_state": {"method": "r²SCAN+rVV10", "program": "dft", "energy_above_hull_meV_per_atom": 85, "magnetic_order": "antiferromagnetic"}, "notes_on_the_results": {"notes": ["Every transition is moved up by 1.53 eV, which makes the least direct gap 1.90 eV, as in HSE06. The band gap in HSE06 is 1.83 eV, and without phonons nothing is absorbed between the two.", "The transition across r²SCAN+rVV10's least direct gap is forbidden or nearly so: its Kane energy 2|p|²/m is under 0.01 eV. The first transition at that point whose mean Kane energy is 1 eV or more lies 2.03 eV higher. But absorption is strong just above that gap, so the transition across the least direct gap doesn't describe the edge.", "Up to 9 eV, the mean ε₂, smoothed by 0.1 eV, has peaks of 0.63 at 2.9 eV, 7.4 at 3.9 eV and 3.7 at 6.0 eV.", "The mean index doesn't rise from 656 nm to 486, where it is 2.41 and 2.07, so it has no Abbe number.", "Sunlight (AM1.5G) offers 18.8 mA/cm² above the band gap of 1.83 eV, of which a film 500 nm thick on a mirror, with no reflection at its front, absorbs 7.3 by direct transitions. With only the radiative loss of a perfect absorber with that gap, a film's efficiency would be 10.2%. That is as uncertain as the absorption near the edge.", "The shift exceeds the gap that it corrects, so the strength of the absorption near the edge is uncertain. Where that absorption is strong, the index is uncertain too, even at long wavelengths. In a magnet one shift for all transitions is crude, and those within an ion's own shell, which colour many such crystals, are missing.", "The order of its spins splits polarisations that the given structure makes alike, so the spread of the onsets is unsure, and the birefringence may owe something to that order.", "HSE06 can hold up moments and open a false gap in a compound of a 4d or 5d metal that is really a metal, as many ruthenates and molybdates are.", "The remaining notes are on the crystal's structure and ground state.", "A non-collinear magnetic order, of which none was calculated, is likely to be lower."]}, "run_times": {"this_property": ["HSE06 single point with band energies (24 atoms, 16 k-points, bands at 6 k-points, spin-polarised): 82 s on 32 vCPUs (Intel Xeon).", "r²SCAN+rVV10 single point with independent-particle optics (24 atoms, 96 k-points, 48-point k-mesh for the optics, 238 bands, k·p interpolation between the k-points, spin-polarised): 5.2 min on 16 vCPUs (Intel Xeon).", "r²SCAN+rVV10 single point with independent-particle optics (24 atoms, 96 k-points, 1 k-point for the optics, 50 empty bands, spin-polarised): 2.5 min on 16 vCPUs (Intel Xeon).", "Together these used 2.8 vCPU-hours."]}}